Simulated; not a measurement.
{"formula": "SrCuSn4", "space_group": "P2_1/m", "property": "plasma frequency and Fermi velocity", "method": {"name": "r²SCAN", "program": "The DFT code and BoltzTraP2 26.3.1", "known_error": "In our tests on 28 metals, its plasma frequencies missed the measured ones by 13% in the median and were mostly too high, most of all in the magnets Fe and FeSn, at 1.7 and 2.6 times the measured."}, "notes": ["BoltzTraP2 interpolated the bands from 3870 irreducible k-points. The sums over the Fermi surface are at 300 K, without spin–orbit coupling. The plasma frequency is Drude's, unscreened. All electrons are taken to have one mean free path λ, which isn't calculated. Correlations that make electrons heavier are left out.", "The remaining notes are on the crystal's structure and ground state.", "r²SCAN puts grey tin, the reference for Sn, about 0.1 eV per atom too far below white tin, the metal (against the real difference in Mehl et al., arXiv:2010.07168). So a metal's formation energy can be about 0.1 eV too high for each Sn atom, as our fit to measured intermetallics also finds, with a wide scatter. That changes its energy above the hull only where elemental Sn is a competing phase."], "caution": "The crystal's structure or ground state is in some doubt; see the notes after the results.", "values": {"plasma_frequency_eV": 4.77, "rms_fermi_velocity_1e5_m_per_s": 7.33, "resistivity_times_mean_free_path_1e-16_ohm_m2": 17.1, "lowest_plasma_frequency_eV": 2.9, "highest_plasma_frequency_eV": 5.55, "resistivity_times_mean_free_path_along_best_axis_1e-16_ohm_m2": 13.3, "resistivity_times_mean_free_path_along_worst_axis_1e-16_ohm_m2": 37.9}, "structure": {"cell": {"a": 4.361, "b": 6.748, "c": 10.906, "beta": 101.37}, "sites": [["Sr", "2e", 0.3911, 0.25, 0.7836], ["Cu", "2e", 0.696, 0.25, 0.3909], ["Sn", "2a", 0, 0, 0], ["Sn", "2e", 0.5703, 0.25, 0.1407], ["Sn", "4f", 0.1991, 0.0178, 0.3972]], "relaxed_in": "r²SCAN", "starting_structure": "a calculated one from the Alexandria database"}, "ground_state": {"method": "r²SCAN", "program": "dft", "energy_above_hull_meV_per_atom": 84, "magnetic_order": "none"}, "notes_on_the_results": {"notes": ["The plasma frequency is 5.55 eV along a, 5.40 along b and 2.90 normal to the ab plane, with a root mean square of 4.77. On their own k-mesh, these sums have 0.43 states per eV and atom at the Fermi level.", "The resistivity times λ is 13.3 × 10⁻¹⁶ Ω m² along a, 13.6 along b and 37.9 normal to the ab plane, with a harmonic mean of 17.1.", "The remaining notes are on the crystal's structure and ground state.", "The crystal's relaxation moved far from the starting structure.", "The crystal's structure is within 0.1 Å of space group Cmcm."]}, "run_times": {"this_property": ["r²SCAN single point with band energies, 11 runs (12 atoms, 144 k-points): from 16 s (bands at 78 k-points) to 95 s (bands at 1,452 k-points) on 16 vCPUs (AMD EPYC), summing to 7.5 min.", "BoltzTraP2, band interpolation and Boltzmann transport, 4 runs (12 atoms, 7 bands): from 5 s (78 irreducible k-points) to 14 s (1,452 irreducible k-points) on 4 vCPUs (Intel Xeon), summing to 35 s.", "BoltzTraP2, band interpolation and Boltzmann transport (12 atoms, 7 bands, 3,870 irreducible k-points): 50 s on 32 vCPUs (AMD EPYC).", "Together these used 2.5 vCPU-hours."]}}